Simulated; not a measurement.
{"material": "Mo₃Si on AlP(110)", "family": "semiconductors under one contact", "design": {"semiconductor": "AlP", "face": "(110)", "contact": "Mo3Si"}, "name": "Mo₃Si on AlP(110)", "semiconductor": "AlP", "semiconductor_face": "(110)", "contact": "Mo3Si", "contact_structure": "A15", "contact_space_group": "Pm-3n", "spin": "none, so any magnetic order is left out", "terminating_element": null, "segregated_element": null, "method": "Periodic cells of alternating semiconductor and contact, each with two interfaces and its own orientation of the contact, which takes the strain. The learned potential PET-MAD chose each cell's endings and arrangement. Our DFT code then relaxed all but the semiconductor's middle in r²SCAN (PAW, 480 eV). A barrier joins r²SCAN's Fermi level to the bulk's HSE06 band edges through the electrostatic potential in that middle, with spin–orbit coupling in the valence edge. It and the interface energy are means of the cell's two interfaces. The interface energy is against the bulk semiconductor and the strained contact, whose strain energy is the learned potential's, at the chemical potentials given, which are in the middle of any range that is left free, and against the pure element for any added atoms. That with no reservoir has each cell at the potentials that favour it least, of those that the two crystals allow. A relaxation has settled once its forces are under 0.12 eV/Å and the next step promises under 0.03 eV, or once they are under 0.35 eV/Å and two steps have gained under 0.03 eV.", "check_against_measurements": {"summary": "The calculated electron barriers were compared with 84 published values, for cleanly laid metals and a few silicides on 16 semiconductors, and their difference between two semiconductors under one contact was 0.42 eV off (root mean square), or 0.38 eV without two partly finished cases. Diamond, SiC, GaN and ZnO were then set aside, as their barriers had been 0.6 to 1.2 eV off in separate checks of changing the contact, and on the other eleven it was 0.30 eV off, against 0.58 eV for predicting none, with barriers that were 0.16 eV too low on average, and nearly 0.4 eV on ZnS, ZnTe and CdTe. The difference between two contacts on one III–V crystal was worse than predicting none, and so was that between two nitrides or other such compounds on Si or Ge. On Ge, counting a later comparison, six of the seven contacts that were calculated under 0.35 eV measure 0.49 to 0.60. The ordered alloys, InAs, GaSb, AlSb, AlP, BP, BAs, BeTe, CdSe, the polar faces of CdS, compound contacts on any of these but Si and Ge, hole barriers, interface energies and the effect of changing the face are unchecked.", "properties": {"electron barrier": {"bar": "missed, with an error in a change of 0.42 eV, against a bar of 0.40 and 1.50 for predicting no change, once two partly finished cases are counted", "least_change_taken_as_resolved": "0.45 eV"}}, "failed": {"a barrier's change between two contacts on one III–V crystal": "an error in a change of 0.22 eV, against a bar of 0.40 and 0.17 for predicting no change", "a barrier's change between two nitrides or other such compounds on Si or Ge": "an error in a change of 0.36 eV, against a bar of 0.40 and 0.26 for predicting no change"}}, "notes": ["with one cell, the barrier is that of the arrangement found, and another search could give a different one", "every interface is clean and at 0 K; the search lets the outer 3 to 4 Å of each crystal mix, which for a reactive metal can take up most or all of the contact, as that may be only 11 Å thick", "the search is short and can miss the lowest arrangement, and the barriers have no image lowering or band bending", "the k-mesh is shifted to leave out the zone's centre, so states at a band's very edge aren't sampled; a negative barrier means that the Fermi level lies in the band, and its size is rough", "VASP supplied the band edges' small steps from the k-mesh to the true extrema, and the spin–orbit shift"], "caution": "Some of these results are doubtful; see the notes after them.", "electron_barrier_eV": 0.64, "hole_barrier_eV": 1.62, "hse06_band_gap_eV": 2.26, "interface_energy_J_per_m2": 1.55, "interface_energy_with_no_reservoir_J_per_m2": 1.96, "values_are": "means over the cells", "cells_without_a_result": 0, "barrier_standard_error_eV": 0.18, "barrier_standard_error_is": "from the difference between a cell's two interfaces", "chemical_potentials_against_the_elements_eV": {"Al": -0.75, "P": -0.75, "Mo": -0.22, "Si": -0.66}, "cells": [{"contact_face": "(110)", "contact_strains_percent": [-3.0, -3.0], "area_angstrom2": 63.5, "formula": "Al42Mo49P46Si16", "electron_barrier_eV": 0.64, "hole_barrier_eV": 1.62, "interface_energy_J_per_m2": 1.55, "rough_electron_barriers_at_the_semiconductors_upper_and_lower_faces_from_the_field_in_its_middle_eV": [0.47, 0.82], "k_mesh": [4, 4, 1], "largest_force_eV_per_angstrom": 0.105, "relaxation_settled": true, "thickest_mixed_layer_angstrom": 0.1, "contact_atoms": 65, "contact_atoms_over_3.6_angstrom_from_the_semiconductors": 40, "structure_from_the_learned_potential": {"lattice_angstrom": [[3.869, 5.472, 0.0], [-7.738, 5.472, 0.0], [3.863, -1.666, 42.496]], "species": ["Mo", "Mo", "Mo", "Mo", "Si", "Si", "Si", "Si", "Mo", "Mo", "Mo", "Mo", "Mo", "Mo", "P", "Mo", "Al", "Al", "P", "P", "P", "Al", "Al", "Al", "P", "P", "P", "Al", "P", "P", "Al", "P", "Al", "Al", "Al", "Al", "Al", "P", "P", "P", "Al", "P", "Al", "P", "Al", "P", "Al", "P", "Al", "P", "Al", "P", "Al", "P", "Al", "P", "Al", "P", "Al", "P", "Al", "P", "Al", "P", "Al", "P", "Al", "P", "Al", "P", "Al", "P", "Al", "P", "Al", "P", "Al", "P", "Al", "P", "Al", "P", "P", "P", "P", "Al", "Al", "Al", "P", "Al", "P", "Al", "Al", "P", "Al", "Al", "P", "P", "Al", "P", "P", "P", "Mo", "Mo", "P", "Mo", "Mo", "Mo", "Mo", "Si", "Si", "Si", "Si", "Mo", "Mo", "Mo", "Mo", "Mo", "Mo", "Mo", "Mo", "Mo", "Mo", "Mo", "Mo", "Si", "Si", "Si", "Si", "Mo", "Mo", "Mo", "Mo", "Mo", "Mo", "Mo", "Mo", "Mo", "Mo", "Mo", "Mo", "Si", "Si", "Si", "Si", "Mo", "Mo", "Mo", "Mo", "Mo", "Mo", "Mo", "Mo"], "cartesian_positions_angstrom": [[-1.52, 4.35, -17.645], [-2.452, 7.162, -17.632], [-5.389, 7.114, -17.624], [1.413, 4.44, -17.614], [-0.056, 2.26, -16.834], [-0.062, 6.483, -16.803], [-3.944, 5.1, -16.743], [-3.893, 9.182, -16.741], [-1.464, 8.6, -15.736], [-6.384, 5.724, -15.734], [-2.62, 2.966, -15.727], [2.534, 5.788, -15.7], [-1.938, 5.662, -15.216], [1.798, 3.187, -15.197], [-0.377, 3.983, -15.218], [-3.897, 7.169, -15.102], [-3.664, 9.659, -13.991], [-4.196, 4.724, -13.951], [1.835, 7.086, -13.721], [-1.873, 7.437, -13.617], [-5.798, 6.783, -13.566], [0.048, 5.66, -13.401], [-1.912, 2.776, -11.663], [-5.81, 8.156, -11.603], [-3.852, 4.156, -11.625], [-3.875, 9.536, -11.61], [0.032, 4.133, -11.591], [-1.901, 8.278, -11.422], [1.944, 6.871, -9.716], [-5.821, 6.826, -9.659], [-3.889, 10.953, -9.704], [-1.906, 6.808, -9.614], [-3.866, 5.497, -9.686], [0.038, 5.469, -9.635], [-1.928, 2.744, -7.752], [-5.8, 8.2, -7.725], [-1.929, 8.218, -7.712], [-3.873, 9.576, -7.764], [-3.864, 4.112, -7.756], [0.015, 4.1, -7.717], [-3.864, 5.468, -5.805], [-1.932, 6.839, -5.796], [-7.741, 5.467, -5.811], [-5.801, 6.829, -5.801], [0.006, 5.478, -5.792], [-1.931, 1.374, -5.817], [-1.935, 8.208, -3.869], [-3.869, 4.104, -3.869], [1.935, 2.736, -3.869], [-3.869, 9.576, -3.869], [-1.935, 2.736, -3.869], [0.0, 4.104, -3.869], [-3.869, 5.472, -1.935], [-1.935, 6.84, -1.935], [-7.738, 5.472, -1.935], [-5.804, 6.84, -1.935], [0.0, 5.472, -1.935], [-1.935, 1.368, -1.935], [-1.935, 8.208, 0.0], [-3.869, 4.104, 0.0], [-5.804, 8.208, 0.0], [-3.869, 9.576, 0.0], [-1.935, 2.736, 0.0], [0.0, 4.104, 0.0], [-3.869, 5.472, 1.935], [-1.935, 6.84, 1.935], [-7.738, 5.472, 1.935], [-5.804, 6.84, 1.935], [0.0, 5.472, 1.935], [-1.935, 1.368, 1.935], [-1.935, 8.208, 3.869], [-3.869, 4.104, 3.869], [-5.804, 8.208, 3.869], [-3.869, 9.576, 3.869], [-1.935, 2.736, 3.869], [0.0, 4.104, 3.869], [-3.867, 5.451, 5.828], [-1.945, 6.846, 5.841], [-7.741, 5.456, 5.809], [-5.802, 6.812, 5.764], [-0.01, 5.477, 5.788], [-1.934, 1.352, 5.782], [0.001, 4.099, 7.72], [-3.881, 9.579, 7.787], [-3.876, 4.078, 7.807], [-5.8, 8.2, 7.642], [-1.933, 2.734, 7.679], [-1.959, 8.187, 7.802], [-5.774, 6.746, 9.516], [-0.012, 5.505, 9.623], [1.914, 6.863, 9.616], [-3.899, 10.945, 9.741], [-3.838, 5.389, 9.796], [-1.961, 6.825, 9.784], [-5.745, 8.352, 11.144], [-1.961, 2.865, 11.457], [-0.003, 4.154, 11.575], [-3.795, 9.642, 11.772], [-1.951, 8.147, 11.774], [-3.947, 4.139, 11.917], [2.06, 6.489, 12.93], [-5.86, 6.963, 13.036], [1.944, 3.997, 13.528], [-0.061, 5.556, 13.636], [-2.238, 6.757, 13.78], [-7.45, 5.468, 14.072], [-4.43, 5.333, 14.177], [-3.262, 2.759, 14.185], [-0.581, 2.616, 14.302], [-2.025, 8.969, 15.188], [-1.985, 4.706, 15.209], [-5.797, 7.537, 15.281], [1.851, 6.095, 15.311], [-0.582, 6.888, 16.003], [-3.442, 6.797, 16.038], [-4.383, 9.587, 16.06], [0.403, 4.053, 16.077], [-3.943, 4.08, 16.913], [-0.044, 1.367, 16.941], [-2.01, 2.708, 16.94], [-5.86, 5.478, 16.947], [-2.481, 8.208, 17.816], [1.372, 5.456, 17.831], [-5.358, 8.216, 17.847], [-1.511, 5.47, 17.806], [-3.928, 10.263, 18.71], [-0.07, 7.517, 18.694], [-3.921, 6.153, 18.688], [-0.065, 3.409, 18.711], [-5.372, 4.11, 19.564], [-1.506, 1.368, 19.576], [-6.346, 6.827, 19.577], [-2.486, 4.095, 19.564], [-3.928, 8.203, 20.466], [-0.063, 5.467, 20.47], [-1.996, 6.837, 20.462], [1.873, 4.099, 20.468], [-4.416, 5.46, 21.369], [-0.548, 2.729, 21.362], [-7.309, 5.475, 21.368], [-3.442, 2.736, 21.359], [-5.861, 7.516, 22.228], [-1.992, 4.785, 22.225], [-1.999, 8.89, 22.228], [1.871, 6.156, 22.225], [-3.434, 6.84, 23.112], [0.437, 4.104, 23.121], [-4.421, 9.564, 23.108], [-0.56, 6.838, 23.122], [-5.872, 5.458, 24.007], [-1.992, 2.736, 23.985], [-3.936, 4.078, 23.983], [-0.065, 1.373, 23.99]]}, "structure_relaxed_in_r2scan": {"lattice_angstrom": [[3.869, 5.472, 0.0], [-7.738, 5.472, 0.0], [3.851, -1.676, 42.588]], "species": ["Mo", "Mo", "Mo", "Mo", "Si", "Si", "Si", "Si", "Mo", "Mo", "Mo", "Mo", "Mo", "Mo", "P", "Mo", "Al", "Al", "P", "P", "P", "Al", "Al", "Al", "P", "P", "P", "Al", "P", "P", "Al", "P", "Al", "Al", "Al", "Al", "Al", "P", "P", "P", "Al", "P", "Al", "P", "Al", "P", "Al", "P", "Al", "P", "Al", "P", "Al", "P", "Al", "P", "Al", "P", "Al", "P", "Al", "P", "Al", "P", "Al", "P", "Al", "P", "Al", "P", "Al", "P", "Al", "P", "Al", "P", "Al", "P", "Al", "P", "Al", "P", "P", "P", "P", "Al", "Al", "Al", "P", "Al", "P", "Al", "Al", "P", "Al", "Al", "P", "P", "Al", "P", "P", "P", "Mo", "Mo", "P", "Mo", "Mo", "Mo", "Mo", "Si", "Si", "Si", "Si", "Mo", "Mo", "Mo", "Mo", "Mo", "Mo", "Mo", "Mo", "Mo", "Mo", "Mo", "Mo", "Si", "Si", "Si", "Si", "Mo", "Mo", "Mo", "Mo", "Mo", "Mo", "Mo", "Mo", "Mo", "Mo", "Mo", "Mo", "Si", "Si", "Si", "Si", "Mo", "Mo", "Mo", "Mo", "Mo", "Mo", "Mo", "Mo"], "cartesian_positions_angstrom": [[-1.496, 4.359, -17.635], [-2.423, 7.162, -17.634], [-5.37, 7.126, -17.645], [1.451, 4.469, -17.627], [-0.024, 2.276, -16.875], [-0.028, 6.477, -16.842], [-3.925, 5.09, -16.772], [-3.872, 9.192, -16.79], [-1.491, 8.638, -15.758], [-6.375, 5.705, -15.766], [-2.616, 2.949, -15.738], [2.542, 5.797, -15.7], [-1.918, 5.706, -15.24], [1.781, 3.228, -15.241], [-0.449, 3.928, -15.211], [-3.93, 7.178, -15.144], [-3.7, 9.704, -13.971], [-4.149, 4.713, -13.956], [1.803, 7.079, -13.711], [-1.955, 7.503, -13.652], [-5.839, 6.804, -13.615], [0.06, 5.581, -13.447], [-1.925, 2.769, -11.655], [-5.821, 8.137, -11.626], [-3.858, 4.15, -11.625], [-3.892, 9.52, -11.596], [0.029, 4.115, -11.59], [-1.906, 8.277, -11.423], [1.938, 6.864, -9.71], [-5.824, 6.822, -9.664], [-3.891, 10.95, -9.709], [-1.911, 6.8, -9.617], [-3.874, 5.492, -9.693], [0.033, 5.461, -9.65], [-1.933, 2.741, -7.757], [-5.802, 8.195, -7.736], [-1.932, 8.216, -7.723], [-3.876, 9.575, -7.763], [-3.867, 4.111, -7.755], [0.012, 4.097, -7.722], [-3.867, 5.468, -5.812], [-1.934, 6.841, -5.795], [-7.742, 5.466, -5.818], [-5.803, 6.832, -5.799], [0.004, 5.476, -5.802], [-1.932, 1.374, -5.812], [-1.935, 8.208, -3.869], [-3.869, 4.104, -3.869], [1.935, 2.736, -3.869], [-3.869, 9.576, -3.869], [-1.935, 2.736, -3.869], [0.0, 4.104, -3.869], [-3.869, 5.472, -1.935], [-1.935, 6.84, -1.935], [-7.738, 5.472, -1.935], [-5.804, 6.84, -1.935], [0.0, 5.472, -1.935], [-1.935, 1.368, -1.935], [-1.935, 8.208, 0.0], [-3.869, 4.104, 0.0], [-5.804, 8.208, 0.0], [-3.869, 9.576, 0.0], [-1.935, 2.736, 0.0], [0.0, 4.104, 0.0], [-3.869, 5.472, 1.935], [-1.935, 6.84, 1.935], [-7.738, 5.472, 1.935], [-5.804, 6.84, 1.935], [0.0, 5.472, 1.935], [-1.935, 1.368, 1.935], [-1.935, 8.208, 3.869], [-3.869, 4.104, 3.869], [-5.804, 8.208, 3.869], [-3.869, 9.576, 3.869], [-1.935, 2.736, 3.869], [0.0, 4.104, 3.869], [-3.873, 5.449, 5.835], [-1.951, 6.845, 5.835], [-7.743, 5.457, 5.813], [-5.805, 6.814, 5.757], [-0.014, 5.479, 5.795], [-1.936, 1.356, 5.78], [-0.001, 4.11, 7.724], [-3.885, 9.584, 7.78], [-3.89, 4.077, 7.801], [-5.803, 8.21, 7.634], [-1.939, 2.748, 7.676], [-1.969, 8.178, 7.806], [-5.782, 6.745, 9.479], [-0.01, 5.509, 9.651], [1.907, 6.887, 9.604], [-3.917, 10.972, 9.732], [-3.854, 5.37, 9.81], [-1.975, 6.814, 9.777], [-5.769, 8.317, 11.146], [-1.958, 2.849, 11.484], [-0.003, 4.144, 11.582], [-3.844, 9.668, 11.733], [-2.02, 8.165, 11.756], [-3.972, 4.105, 11.919], [2.058, 6.474, 12.943], [-5.848, 6.966, 13.027], [1.983, 3.99, 13.553], [-0.058, 5.53, 13.674], [-2.275, 6.761, 13.698], [-7.441, 5.437, 14.08], [-4.404, 5.336, 14.172], [-3.23, 2.757, 14.189], [-0.554, 2.614, 14.297], [-2.022, 8.941, 15.144], [-1.984, 4.72, 15.237], [-5.788, 7.538, 15.295], [1.861, 6.116, 15.351], [-0.558, 6.881, 16.003], [-3.421, 6.801, 16.018], [-4.375, 9.592, 16.043], [0.403, 4.061, 16.1], [-3.922, 4.09, 16.942], [-0.028, 1.362, 16.97], [-1.983, 2.725, 16.989], [-5.845, 5.471, 16.942], [-2.461, 8.208, 17.827], [1.396, 5.454, 17.874], [-5.341, 8.22, 17.873], [-1.499, 5.477, 17.829], [-3.91, 10.259, 18.738], [-0.058, 7.524, 18.724], [-3.91, 6.156, 18.72], [-0.047, 3.413, 18.748], [-5.375, 4.104, 19.604], [-1.496, 1.366, 19.609], [-6.327, 6.835, 19.603], [-2.468, 4.11, 19.597], [-3.916, 8.2, 20.508], [-0.044, 5.471, 20.501], [-1.984, 6.836, 20.498], [1.892, 4.102, 20.511], [-4.4, 5.468, 21.407], [-0.527, 2.747, 21.394], [-7.308, 5.474, 21.399], [-3.438, 2.732, 21.39], [-5.856, 7.516, 22.279], [-1.984, 4.787, 22.27], [-1.988, 8.892, 22.268], [1.884, 6.155, 22.28], [-3.427, 6.858, 23.16], [0.438, 4.109, 23.172], [-4.408, 9.558, 23.161], [-0.542, 6.834, 23.155], [-5.854, 5.462, 24.051], [-1.979, 2.738, 24.039], [-3.917, 4.08, 24.034], [-0.05, 1.372, 24.043]]}}], "notes_on_the_results": {"notes": ["in cell 1 the two interfaces together are rich in the semiconductor's anions, as the search could choose among a face's endings and add atoms; a real contact with fewer to draw on could have another barrier", "the search could add or remove atoms at the chemical potentials given, as if from a reservoir, and the interface energy includes what that gained; had the two crystals been their only source, with pure elements left over, the same cells would give 1.96 J/m², or less if those elements reacted in turn"]}, "run_times": ["structure search with the learned potential PET-MAD (153 atoms): 919 s on 16 vCPUs (AMD EPYC).", "r²SCAN relaxation in our DFT code (153 atoms): 152 s on 16 vCPUs (Intel Xeon).", "r²SCAN single point in our DFT code (153 atoms): 1,177 s on 16 vCPUs (Intel Xeon)."]}